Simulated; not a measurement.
{"formula": "Fe2SnBr6Cl2", "space_group": "P-3", "property": "electric field gradients and quadrupole couplings", "method": {"name": "r²SCAN+U+rVV10 (U = 2.5 eV on Fe)", "program": "dft", "known_error": "In our tests on 74 crystals, none a known magnet or with a U, 83 quadrupole couplings lay typically 10% from the measured ones, but small ones can be far off, and in four salts with nearly degenerate d orbitals Fe's Mössbauer splittings were mostly 1.6 to 3 times too large."}, "notes": ["The gradients are for atoms at rest. Vzz is the tensor's principal value of largest size. A coupling is the size of eQVzz/h, for the isotope's tabulated quadrupole moment Q (Stone, IAEA, INDC(NDS)-0833, 2021).", "Spin–orbit coupling is left out, which can move the gradients at and beside Sn. In our tests it moved some heavy elements' by next to nothing, and Bi's in Bi₂Se₃ by over half.", "The gradients are those of the magnetic state, whose order, uneven filling of the orbitals or slight distortion can give a site a gradient or an asymmetry that the structure's symmetry forbids. Where it makes a site's atoms differ, the largest is given. An NQR line leaves out the hyperfine field of that order, which would split it.", "The remaining notes are on the crystal's structure and ground state.", "In our tests on five chlorides and bromides, the gap in r²SCAN with a U was up to 1.5 eV too narrow.", "r²SCAN+U+rVV10 can choose the wrong magnetic order, or give one to a crystal that really has none."], "structure": {"cell": {"a": 6.802, "c": 9.441}, "sites": [["Fe", "2d", "1/3", "2/3", 0.2691], ["Sn", "1a", 0, 0, 0], ["Br", "6g", -0.0061, 0.3485, 0.1821], ["Cl", "2d", "1/3", "2/3", 0.4959]], "relaxed_in": "r²SCAN+U+rVV10 (U = 2.5 eV on Fe)", "starting_structure": "a calculated one from the Alexandria database"}, "values": {"sites": {"Fe": {"Vzz_1e21_V_per_m2": -4.92, "asymmetry": 0.0}, "Sn": {"Vzz_1e21_V_per_m2": -0.45, "asymmetry": 0.0}, "Br": {"Vzz_1e21_V_per_m2": 23.2, "asymmetry": 0.68, "isotope": "79Br", "quadrupole_coupling_size_MHz": 173, "highest_NQR_line_MHz": 92.8}, "Cl": {"Vzz_1e21_V_per_m2": 9.57, "asymmetry": 0.0, "Vzz_axis": "along c (towards a neighbouring Fe)", "isotope": "35Cl", "quadrupole_coupling_size_MHz": 18.9, "highest_NQR_line_MHz": 9.45}}}, "ground_state": {"method": "r²SCAN+U+rVV10", "program": "dft", "energy_above_hull_meV_per_atom": 173, "magnetic_order": "antiferromagnetic"}, "notes_on_the_results": {"notes": ["By Löwdin's projections, Cl's p orbital along the axis of Vzz holds 1.72 electrons, and the two across it 1.88 each on average. These counts move charge from anions to cations, so they compare only between sites with like neighbours, and to about 0.03 electron. In our tests an imbalance of under 0.2 electron followed the gradient poorly."]}, "run_times": {"this_property": ["r²SCAN+U+rVV10 single point with electric field gradients (11 atoms, 150 k-points, spin-polarised): 44 s on 16 vCPUs (Intel Xeon).", "r²SCAN+U+rVV10 single point (11 atoms, 150 k-points, spin-polarised): 92 s on 16 vCPUs (Intel Xeon).", "Together these used 36 vCPU-minutes."]}}